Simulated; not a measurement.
{"formula": "Sc8IrPd2", "space_group": "C2/m", "property": "electric field gradients and quadrupole couplings", "method": {"name": "r²SCAN", "program": "our DFT code", "known_error": "These runs use's own PAW data, which differ from the ground state's."}, "notes": ["The gradients are for atoms at rest. Vzz is the tensor's principal value of largest size. A coupling is the size of eQVzz/h, for the isotope's tabulated quadrupole moment Q (Stone, IAEA, INDC(NDS)-0833, 2021). A site's number counts its element's sites in the structure's order.", "Spin–orbit coupling is left out, which can move the gradients at and beside Ir. In our tests it moved some heavy elements' by next to nothing, and Bi's in Bi₂Se₃ by over half."], "caution": "Some of these results are doubtful; see the notes after them.", "values": {"sites": {"Sc1": {"Vzz_1e21_V_per_m2": 3.74, "asymmetry": 0.94, "isotope": "45Sc", "quadrupole_coupling_size_MHz": 19.9, "highest_NQR_line_MHz": 3.86}, "Sc2": {"Vzz_1e21_V_per_m2": -2.57, "asymmetry": 0.24, "isotope": "45Sc", "quadrupole_coupling_size_MHz": 13.7, "highest_NQR_line_MHz": 2.91}, "Sc3": {"Vzz_1e21_V_per_m2": -1.41, "asymmetry": 0.16, "isotope": "45Sc", "quadrupole_coupling_size_MHz": 7.48, "highest_NQR_line_MHz": 1.6}, "Sc4": {"Vzz_1e21_V_per_m2": 2.69, "asymmetry": 0.24, "isotope": "45Sc", "quadrupole_coupling_size_MHz": 14.3, "highest_NQR_line_MHz": 3.05}, "Ir": {"Vzz_1e21_V_per_m2": -14.7, "asymmetry": 0.59, "Vzz_axis": "along b", "isotope": "191Ir", "quadrupole_coupling_size_MHz": 290, "highest_NQR_line_MHz": 153}, "Pd": {"Vzz_1e21_V_per_m2": -8.36, "asymmetry": 0.34, "isotope": "105Pd", "quadrupole_coupling_size_MHz": 133, "highest_NQR_line_MHz": 39.2}}}, "structure": {"cell": {"a": 15.895, "b": 4.765, "c": 6.384, "beta": 109.37}, "sites": [["Sc", "4i", 0.0963, 0, 0.4412], ["Sc", "4i", 0.166, 0, 0.9638], ["Sc", "4i", 0.3041, 0, 0.7036], ["Sc", "4i", 0.4705, 0, 0.2072], ["Ir", "2a", 0, 0, 0], ["Pd", "4i", 0.3182, 0, 0.3061]], "relaxed_in": "r²SCAN", "starting_structure": "a calculated one from the Alexandria database"}, "ground_state": {"method": "r²SCAN", "program": "our DFT code", "energy_above_hull_meV_per_atom": 18, "magnetic_order": "none"}, "notes_on_the_results": {"notes": ["By Löwdin's projections in our DFT code, Ir's d orbitals hold 8.10 electrons, and dxy + dx²−y² − (dxz + dyz)/2 − dz² is −0.03, with z along the axis of Vzz. These counts move charge from anions to cations, so they compare only between sites with like neighbours, and to about 0.03 electron. A positive imbalance makes Vzz more positive, but uneven p orbitals, which aren't counted, often outweigh it.", "The gradient at Pd is what is left of large parts that cancel. In our repeats of gradients over 0.3 × 10²¹ V/m² that passed our other checks, our DFT code's and VASP's sizes differed by over a quarter at 3 of 36 sites of Pd.", "The gradient at Ir is less sure than the known error says.", "At Sc1, Sc2, Sc3, Sc4 and Pd, a coarser mesh of k-points may change the gradient by up to a quarter, or by 0.04 × 10²¹ V/m² where it is small.", "Where the asymmetry is near 1, Vzz's sign and axis say little."]}, "run_times": {"this_property": ["Our DFT code, r²SCAN single point with electric field gradients (11 atoms, 960 k-points): 1.7 min on 4 vCPUs (Intel Xeon).", "Our DFT code, r²SCAN single point with electric field gradients on a coarser k-mesh as a check (11 atoms, 432 k-points): 46 s on 4 vCPUs (Intel Xeon).", "Our DFT code, r²SCAN single point (11 atoms, 432 k-points): 21 s on 16 vCPUs (AMD EPYC).", "Together these used 16 vCPU-minutes."]}}